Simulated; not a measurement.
{"formula": "Sc4Ru7As6", "space_group": "Im-3m", "property": "magnetic moments under pressure", "method": {"name": "r²SCAN, from cells of slightly less and more volume with the shape and atoms relaxed, at 0 K", "program": "dft", "known_error": "In our tests of r²SCAN on three strongly magnetic metals, the net moment's fall with pressure was within 12% of the measured one in two of them, but three times too small in YFe₂, and in 29 crystals whose d ln m/d ln V was 1 or more, another meta-GGA found no magnetic order in half, and typically differed by a factor of two in the rest."}, "caution": "The crystal's structure or ground state is in some doubt; see the notes after the results.", "structure": {"cell": {"a": 8.101}, "sites": [["Sc", "8c", 0.25, 0.25, 0.25], ["Ru", "2a", 0, 0, 0], ["Ru", "12d", 0.25, 0, 0.5], ["As", "12e", 0.3121, 0, 0]], "relaxed_in": "r²SCAN", "starting_structure": "a calculated one from the Alexandria database"}, "values": {"log_moment_slope_with_log_volume": null, "hydrostatic_bulk_modulus_GPa": 182}, "ground_state": {"method": "r²SCAN", "program": "dft", "energy_above_hull_meV_per_atom": 0, "magnetic_order": "ferromagnetic", "kind_of_order_is_decided_in_this_method": false}, "notes_on_the_results": {"notes": ["With 2% less and more volume (steps of 0.02 in ln V), and the shape and atoms relaxed, in the same magnetic order, the pressure changes by +3.82 and −3.47 GPa, which is a bulk modulus of 182 GPa.", "The moments are too weak for a slope, at 0.041 μB per atom. From the squeezed cell to the stretched one, the integral of the spin density's size is 0.020, 0.041 and 0.055 μB per atom.", "The remaining notes are on the crystal's structure and ground state.", "The magnetic order is undecided, since the lowest states are too close to rank with confidence. DFT often gives a metal weak moments that the real one lacks, so this one's may not be real."]}, "run_times": {"this_property": ["r²SCAN relaxation in a fixed cell, 3 runs (17 atoms, 7×7×7 k-mesh, spin-polarised): from 21 s (2 steps) to 47 s (3 steps) on 16 vCPUs (Intel Xeon), summing to 1.8 min."]}}